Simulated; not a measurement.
{"formula": "CaPt2GaGe", "space_group": "P4/nmm", "property": "optical response and colour of a metal", "method": {"name": "r²SCAN", "program": "dft", "known_error": "In our tests on 21 metals, its reflectance near 633 nm missed the measured one by 4 percentage points in the median, but by 19 to 28 in copper, TiN and AuAl₂, and in an earlier test by 38 in VN."}, "notes": ["The spectrum is that of independent particles, without local fields or spin–orbit coupling. The free electrons' damping isn't calculated, but taken as 0.1 eV. The transitions between bands are smeared by 0.1 eV, and their lifetimes, which would smooth peaks and dips, are left out.", "A reflectance is a flat surface's at normal incidence, and the colour is that of its mirror reflection in daylight. They and ε are means over polarisations. The film is free-standing and has that mean ε, and the sunlight is AM1.5G. The sphere is far smaller than the wavelength, and a value for a range is a mean over photon energy.", "The lowest plasmon is taken as the first energy at which ε₁ rises through zero with an ε₂ under 2, or under 5 if that zero is sharp. The strongest peak of energy loss can lie far higher. Over 8 eV ε₁ often grazes zero, so the plasmon can be many eV wide, and another zero could have counted. Its energy hasn't been tested against measurement."], "structure": {"origin_choice": 2, "cell": {"a": 4.184, "c": 10.639}, "sites": [["Ca", "2c", 0.25, 0.25, 0.2494], ["Pt", "2a", 0.75, 0.25, 0], ["Pt", "2c", 0.25, 0.25, 0.637], ["Ga", "2b", 0.75, 0.25, 0.5], ["Ge", "2c", 0.25, 0.25, 0.8675]], "relaxed_in": "r²SCAN", "starting_structure": "a calculated one from the Open Quantum Materials Database"}, "values": {"unscreened_plasma_energy_of_free_electrons_eV": 4.93, "least_unscreened_plasma_energy_over_polarisations_eV": 3.66, "polarisation_of_plasmon_and_onset": "across c", "lowest_plasmon_eV": 14.5, "interband_onset_eV": null, "reflectance_percent": {"450 nm": 45, "550 nm": 60, "633 nm": 68, "650 nm": 68}, "permittivity_at_633_nm": {"ε1": -11, "ε2": 13}, "interband_ε2": {"0.5 eV": 84, "0.75 eV": 49, "1 eV": 33, "1.25 eV": 22, "1.5 eV": 18, "2 eV": 11, "3 eV": 6.7, "5 eV": 6.5}, "plasmonic_quality_−ε1/ε2_at_633_nm": 0.87, "colour_CIELAB": {"L*": 83, "a*": -1, "b*": 16, "C*": 16}, "sunlight_absorbed_by_an_opaque_piece_percent": 34, "daylight_through_a_10_nm_film_percent": 40, "width_of_hyperbolic_range_eV": 0.0, "absorption_of_a_small_sphere_in_water_um2_per_um3": {"400 to 700 nm": 30, "700 to 1350 nm": 5.6}, "mean_interband_ε2_from_800_to_2500_nm": 37}, "ground_state": {"method": "r²SCAN", "program": "dft", "energy_above_hull_meV_per_atom": 0, "magnetic_order": "none"}, "notes_on_the_results": {"notes": ["The free electrons' plasma energy is 4.93 eV (5.5 across c and 3.7 along c). The plasmon is given for light polarised across c, where the crystal conducts best. That polarisation's ε₁ first rises through zero at 2.80 eV, but with an ε₂ of 8.0 that is too damped to count as a plasmon. The lowest zero that is sharp, or has little loss, is the plasmon at 14.50 eV. By axis, the lowest plasmons are: none under 8 eV (a zero at 2.80 eV is too damped) across c and 3.07 eV along c.", "Up to 8 eV, the mean ε₂ of the transitions between bands has a local peak of 7.6 at 4.0 eV. For light polarised across c, the ε₂ of the transitions between bands is already over 1 at 0.3 eV, the lowest energy that is looked at, so no onset is given. A clear window, in which it stays under 1 just above the plasmon, is looked for only where the plasmon lies under 5 eV.", "At 633 nm, by axis, ε is −8.6 + 14i across c and −17 + 11i along c. Depending on the polarisation, it reflects 63% across c and 78% along c, a contrast of 15 points.", "Between 0.5 and 5 eV, a small sphere of it in water absorbs with its most prominent peak at 2.83 eV, where its cross-section for each volume is 50 μm² per μm³ and ε is −3.1 + 3.4i for the polarisation that absorbs most. By 5 eV that cross-section has risen further, to 63. The sphere's plasmon needs ε₁ near −3.5 and a small ε₂.", "From 5.33 eV to 7.18 eV, ε₁ is negative for one polarisation and positive for another, and that is the widest of several such stretches. But to count as hyperbolic it has to be larger in size than ε₂ in both, and no such range is 0.05 eV wide. Within that stretch it comes nearest at 5.76 eV, where ε is 1.1 + 5.1i across c and −1.6 + 6.4i along c."]}, "run_times": {"this_property": ["r²SCAN single point with independent-particle optics (10 atoms, 324 k-points, 162-point k-mesh for the optics, 163 bands, k·p interpolation between the k-points): 1.9 min on 4 vCPUs (AMD EPYC)."]}}